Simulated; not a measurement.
{"formula": "KHg2", "space_group": "Imma", "property": "plasma frequency and Fermi velocity", "method": {"name": "r²SCAN", "program": "The DFT code and BoltzTraP2 26.3.1", "known_error": "In our tests on 28 metals, its plasma frequencies missed the measured ones by 13% in the median and were mostly too high, most of all in the magnets Fe and FeSn, at 1.7 and 2.6 times the measured."}, "notes": ["BoltzTraP2 interpolated the bands from 200 irreducible k-points. The sums over the Fermi surface are at 300 K, without spin–orbit coupling. The plasma frequency is Drude's, unscreened. All electrons are taken to have one mean free path λ, which isn't calculated. Correlations that make electrons heavier are left out."], "structure": {"cell": {"a": 5.268, "b": 8.032, "c": 9.007}, "sites": [["K", "4e", 0, 0.25, 0.0482], ["Hg", "8h", 0, 0.0552, 0.6638]], "relaxed_in": "r²SCAN", "starting_structure": "a measured one from the Crystallography Open Database"}, "values": {"plasma_frequency_eV": 4.15, "rms_fermi_velocity_1e5_m_per_s": 6.12, "resistivity_times_mean_free_path_1e-16_ohm_m2": 19.0, "lowest_plasma_frequency_eV": 3.76, "highest_plasma_frequency_eV": 4.51, "resistivity_times_mean_free_path_along_best_axis_1e-16_ohm_m2": 16.4, "resistivity_times_mean_free_path_along_worst_axis_1e-16_ohm_m2": 22.0}, "ground_state": {"method": "r²SCAN", "program": "dft", "energy_above_hull_meV_per_atom": 0, "magnetic_order": "none"}, "notes_on_the_results": {"notes": ["The plasma frequency is 4.51 eV along b, 4.13 along a and 3.76 along c, with a root mean square of 4.15. On their own k-mesh, these sums have 0.56 states per eV and atom at the Fermi level.", "The resistivity times λ is 16.4 × 10⁻¹⁶ Ω m² along b, 19.3 along a and 22.0 along c, with a harmonic mean of 19.0."]}, "run_times": {"this_property": ["r²SCAN single point with band energies (6 atoms, 256 k-points, bands at 72 k-points): 25 s on 4 vCPUs (AMD EPYC).", "r²SCAN single point with band energies, 2 runs (6 atoms, 256 k-points): 12 s (bands at 200 k-points) and 14 s (bands at 320 k-points) on 16 vCPUs (AMD EPYC).", "BoltzTraP2, band interpolation and Boltzmann transport, 2 runs (6 atoms, 4 bands): 8 s (72 irreducible k-points) and 9 s (200 irreducible k-points) on 4 vCPUs (AMD EPYC).", "Together these used 9.7 vCPU-minutes."]}}